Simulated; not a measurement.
{"formula": "RbC2N7O6", "space_group": "P-1", "property": "Seebeck coefficient against doping and temperature", "of": {"carriers": "holes"}, "method": {"name": "Boltzmann equation at a constant relaxation time, on HSE06's bands with spin–orbit coupling, as our own script fitted them to its levels and r²SCAN's", "program": "The DFT code and BoltzTraP2 26.3.1", "known_error": "In our only tests with gaps over 1 eV in r²SCAN, on three oxides and TiCoSb, whose gaps reach 2.2 eV, it fell short of all 14 measured coefficients, typically by a third."}, "notes": ["BoltzTraP2 interpolated the bands from 46 k-points that symmetry leaves distinct, and misses further points near the edges by about 1 meV.", "Each mass is that of one parabolic band with as many holes and the same conductivity or Seebeck coefficient.", "The values without an axis are for grains of all orientations side by side. In so low a symmetry the axes are the conductivity's principal ones, which are found anew at each doping and temperature.", "While one sign of carrier conducts, the coefficient depends on how the relaxation time changes with energy, and not on its length. The second set of values has scattering in proportion to the density of states, which in doped crystals missed measurements by more, nearly always falling short, and sometimes had the wrong sign.", "The highest power factor is sought among the dopings of 10¹⁷ to 10²¹ per cm³ that give the coefficient the carriers' own sign, and leave the Fermi level within 0.5 eV of the gap.", "Doping only moves the Fermi level in the static crystal's bands, which is crude at 10²¹ per cm³. Phonon drag and polarons are left out, and whether the crystal can be so doped or so heated isn't calculated.", "The remaining notes are on the crystal's structure and ground state.", "The gap in r²SCAN is typically 20 to 30% too narrow, by our tests."], "caution": "Some of these results are doubtful; see the notes after them.", "structure": {"cell": {"a": 5.901, "b": 7.608, "c": 9.955, "alpha": 84.98, "beta": 78.24, "gamma": 88.39}, "sites": [["Rb", "2i", 0.2426, 0.2029, 0.3354], ["C", "2i", 0.3396, 0.2809, 0.777], ["C", "2i", 0.4822, 0.7035, 0.3492], ["N", "2i", 0.1633, 0.1384, 0.7654], ["N", "2i", 0.2077, 0.4527, 0.8146], ["N", "2i", 0.2155, 0.6206, 0.5138], ["N", "2i", 0.2684, 0.7845, 0.5288], ["N", "2i", 0.3468, 0.5657, 0.4001], ["N", "2i", 0.4369, 0.2158, 0.9087], ["N", "2i", 0.437, 0.8411, 0.4254], ["O", "2i", 0.0009, 0.5471, 0.1684], ["O", "2i", 0.0633, 0.1671, 0.671], ["O", "2i", 0.1421, 0.0122, 0.8497], ["O", "2i", 0.3265, 0.2592, 0.0173], ["O", "2i", 0.3307, 0.5728, 0.8265], ["O", "2i", 0.3898, 0.8742, 0.1108]], "relaxed_in": "r²SCAN", "starting_structure": "a measured one from the Crystallography Open Database"}, "values": {"net_doping_per_cm3": [1e+18, 1e+19, 1e+20, 1e+21], "seebeck_coefficient_microvolt_per_K": {"300 K": [732, 534, 335, 128], "600 K": [769, 571, 372, 169], "900 K": [796, 598, 399, 199]}, "seebeck_coefficient_with_scattering_by_density_of_states_microvolt_per_K": {"300 K": [734, 535, 336, 129], "600 K": [769, 571, 372, 169], "900 K": [797, 599, 400, 200]}, "seebeck_coefficient_by_axis_microvolt_per_K": {"best conducting": {"300 K": [731, 533, 333, 123], "600 K": [759, 561, 362, 157], "900 K": [782, 584, 385, 183]}, "second": {"300 K": [759, 561, 364, 181], "600 K": [825, 626, 428, 227], "900 K": [848, 650, 451, 250]}, "third": {"300 K": [703, 505, 305, 97], "600 K": [746, 547, 348, 145], "900 K": [792, 594, 395, 200]}}, "conductivity_over_relaxation_time_1e18_per_ohm_m_s": {"300 K": [0.001, 0.01, 0.099, 0.82], "600 K": [0.00056, 0.0056, 0.055, 0.48], "900 K": [0.00038, 0.0038, 0.038, 0.34]}, "conductivity_over_relaxation_time_by_axis_1e18_per_ohm_m_s": {"best conducting": {"300 K": [0.0025, 0.025, 0.24, 2.0], "600 K": [0.0013, 0.013, 0.13, 1.1], "900 K": [0.00084, 0.0084, 0.083, 0.73]}, "second": {"300 K": [0.00033, 0.0033, 0.033, 0.28], "600 K": [0.00028, 0.0028, 0.027, 0.26], "900 K": [0.00024, 0.0024, 0.024, 0.23]}, "third": {"300 K": [0.00021, 0.0021, 0.02, 0.15], "600 K": [9.5e-05, 0.00094, 0.0092, 0.074], "900 K": [6e-05, 0.0006, 0.0059, 0.051]}}, "fermi_level_below_the_valence_band_top_eV": {"300 K": [-0.19, -0.13, -0.07, 0.0], "600 K": [-0.41, -0.29, -0.17, -0.04], "900 K": [-0.64, -0.46, -0.28, -0.1]}, "conductivity_mass_in_electron_masses": {"300 K": [28, 28, 29, 34], "600 K": [50, 50, 51, 58], "900 K": [74, 74, 75, 83]}, "seebeck_mass_in_electron_masses": {"300 K": [6.4, 6.4, 6.2, 4.9], "600 K": [4.2, 4.2, 4.2, 3.6], "900 K": [3.5, 3.5, 3.5, 3.2]}, "highest_power_factor_over_relaxation_time_1e10_W_per_m_K2_s": {"300 K": 1.7, "600 K": 1.4, "900 K": 1.3}, "doping_at_that_power_factor_per_cm3": {"300 K": 5e+20, "600 K": 7e+20, "900 K": 1e+21}, "seebeck_coefficient_at_that_power_factor_microvolt_per_K": {"300 K": 199, "600 K": 200, "900 K": 202}, "gap_of_these_bands_eV": 3.9}, "ground_state": {"method": "r²SCAN", "program": "dft", "energy_above_hull_meV_per_atom": 732, "magnetic_order": "none"}, "notes_on_the_results": {"notes": ["The holes are so heavy that they may hop rather than move in bands, which the calculation assumes.", "The bands are r²SCAN's, corrected by a fit to HSE06's own levels at 49 k-points. Near the edges the fit misses a point that is left out of it by about 10 meV, on average.", "The bands have a gap of 3.90 eV, against a gap of 2.61 eV in r²SCAN with spin–orbit coupling.", "Within 0.3 eV of their top, the valence bands have maxima at the zone-boundary point k = (0, 0, 0.5) (one valley), at the zone-boundary point k = (0, 0, 0.5) (one valley, 0.10 eV lower), at the zone-boundary point k = (0.5, 0.5, 0) (one valley, 0.26 eV lower) and at the zone-boundary point k = (0.5, 0, 0) (one valley, 0.29 eV lower). Here k is in the reciprocal axes of the conventional cell. Near the valence band's top the fit misses one of HSE06's own levels by 50 meV, so a valley there may be only the fit's, and the holes' masses and coefficients may be well off. Valleys with a barrier of under 15 meV between them count as one."]}, "run_times": {"this_property": ["r²SCAN+SOC single point with band energies, 4 runs (32 atoms, 24 k-points): from 21 s (bands at 16 k-points) to 2.0 min (bands at 46 k-points) on 16 vCPUs, summing to 4.0 min.", "Gaussian-process model of a hybrid's correction to the bands, 4 runs: 1 to 2 s each on 4 vCPUs (AMD EPYC), summing to 7 s.", "HSE06+SOC single point with band energies, 6 runs (32 atoms, 12 k-points, light settings): from 69 s to 3.7 min (both of those: bands at 6 k-points) on 32 vCPUs (Intel Xeon), summing to 12 min.", "BoltzTraP2, band interpolation and Boltzmann transport (32 atoms, 16 bands, 46 irreducible k-points): 3 s on 4 vCPUs (AMD EPYC).", "BoltzTraP2, band interpolation and search for valleys (32 atoms, 16 bands, 46 irreducible k-points): 2 s on 4 vCPUs (AMD EPYC).", "Together these used 7.5 vCPU-hours."]}}